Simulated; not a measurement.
{"material": "ZrSeS on PtTe₂", "family": "stacked monolayers of transition-metal dichalcogenides", "design": {"first": "PtTe2", "second": "ZrSeS"}, "what": "The band offsets of one monolayer on another. The barrier for an electron is the second sheet's conduction edge less the first's, and for a hole the first's valence edge less the second's. Where a sheet's two faces are of different elements, the one named last faces the other sheet. A polar sheet's free structure may be given either way up. No sheet's stability was tested. Structures are Cartesian, in Å.", "method": "Each free sheet is relaxed in r²SCAN+rVV10 within its structure type, after a rough relaxation in PBEsol. Its band edges against the vacuum are HSE06's, with r²SCAN's shift by spin–orbit coupling. A slightly strained common cell, relaxed in r²SCAN+rVV10, adds the dipole that joining makes. It stands for a twisted or incommensurate stack, on which the spacing and binding depend. The sheets' mixing of states and screening of each other are left out, as are excitons, and an alloy is one ordered cell. All is in VASP, without spin polarisation.", "check_against_measurements": {"summary": "Five measured barriers for electrons, all between dichalcogenides of Mo, W or Pt, were missed by 0.07 eV on average, and the difference between two that share a sheet by 0.13 eV, against 0.29 for predicting no change. Three are differences of excitons' energies that neglect their binding, so are probably too small (Baranowski 2017, Catanzaro 2023, Zhao 2024), one is converted from a valence offset (Li 2021, with Goryca 2019's gaps), and the only one from tunnelling spectra was missed by 0.26 eV (Zhang 2025). No polar sheet, no sheet of Zr, Hf or Pd, and no gap or binding energy was checked.", "properties": {"barrier for electrons": {"bar": "missed, with only five measured junctions and four independent changes, where it asks for six of each (their error in a change was 0.13 eV, against 0.29 for predicting none)", "least_change_taken_as_resolved": "0.3 eV"}}, "failed": {"barrier for holes": "an error in a change of 1.12 eV, against a bar of 0.35 and 1.07 for predicting no change, mostly through three doubtful measurements among nine"}}, "caution": "Some of these results are doubtful; see the notes after them.", "first": {"name": "PtTe2", "formula": "PtTe2", "structure_type": "octahedra, like CdI₂", "edges_against_the_facing_vacuum_eV": {"r2SCAN": {"valence": -4.886, "conduction": -4.085}, "HSE06": {"valence": -4.987, "conduction": -3.945}, "HSE06_with_spin_orbit_shift": {"valence": -4.587, "conduction": -3.94}}, "edges_in_this_cell's_zone": ["Γ", "0.79 Å⁻¹ from Γ"], "gap_eV": 0.646, "least_direct_gap_eV": 1.376, "vacuum_rise_from_far_to_facing_side_eV": 0.0, "before_relaxing": {"symbols": ["Te", "Pt", "Te"], "cell": [[3.9182, 0.0, 0.0], [-1.9591, 3.393261, 0.0], [0.0, 0.0, 17.092035]], "positions": [[0.0, 2.262174, 7.0], [0.0, 0.0, 8.546017], [1.9591, 1.131087, 10.092035]]}, "relaxed": {"symbols": ["Te", "Pt", "Te"], "cell": [[3.96068, 0.0, 0.0], [-1.98034, 3.43005, 0.0], [0.0, 0.0, 16.809308]], "positions": [[-0.0, 2.2867, 7.0], [-0.0, 0.0, 8.404654], [1.98034, 1.14335, 9.809308]]}}, "second": {"name": "ZrSeS", "formula": "ZrSeS", "structure_type": "octahedra, like CdI₂", "edges_against_the_facing_vacuum_eV": {"r2SCAN": {"valence": -6.17, "conduction": -5.092}, "HSE06": {"valence": -6.421, "conduction": -4.932}, "HSE06_with_spin_orbit_shift": {"valence": -6.305, "conduction": -4.929}}, "edges_in_this_cell's_zone": ["Γ", "M"], "gap_eV": 1.376, "least_direct_gap_eV": 1.981, "vacuum_rise_from_far_to_facing_side_eV": -0.084, "before_relaxing": {"symbols": ["S", "Zr", "Se"], "cell": [[3.6751, 0.0, 0.0], [-1.83755, 3.18273, 0.0], [0.0, 0.0, 17.151943]], "positions": [[-0.0, 2.12182, 7.0], [0.0, 0.0, 8.450097], [1.83755, 1.06091, 10.151943]]}, "relaxed": {"symbols": ["S", "Zr", "Se"], "cell": [[3.73564, 0.0, 0.0], [-1.86782, 3.235159, 0.0], [0.0, 0.0, 17.006284]], "positions": [[-0.0, 2.156773, 7.0], [-0.0, 0.0, 8.38677], [1.86782, 1.078386, 10.006284]]}}, "alignment": "type III, with the conduction edge of ZrSeS 0.02 eV below the valence edge of PtTe₂", "barriers_from_first_into_second_eV": {"electron": -0.662, "hole": 1.392}, "stack": {"principal_strains": [[-0.0091, -0.0091], [0.0094, 0.0094]], "spacing_A": 3.483, "rigid_binding_meV_per_A2": 14.53, "rise_of_second_sheet_by_the_dipole_eV": 0.326, "before_relaxing": {"symbols": ["Te", "Pt", "Te", "Te", "Pt", "Te", "Te", "Pt", "Te", "Te", "Pt", "Te", "Te", "Pt", "Te", "Te", "Pt", "Te", "Te", "Pt", "Te", "Te", "Pt", "Te", "Te", "Pt", "Te", "Te", "Pt", "Te", "Te", "Pt", "Te", "Te", "Pt", "Te", "S", "Zr", "Se", "S", "Zr", "Se", "S", "Zr", "Se", "S", "Zr", "Se", "S", "Zr", "Se", "S", "Zr", "Se", "S", "Zr", "Se", "S", "Zr", "Se", "S", "Zr", "Se", "S", "Zr", "Se", "S", "Zr", "Se", "S", "Zr", "Se", "S", "Zr", "Se"], "cell": [[13.595201, 0.0, 0.0], [-6.797601, 11.773788, 0.0], [0.0, 0.0, 23.307592]], "positions": [[-1.132934, 9.81149, 7.0], [-3.3988, 9.81149, 8.404654], [-2.265867, 7.849192, 9.809308], [-1.132934, 5.886894, 7.0], [-3.3988, 5.886894, 8.404654], [-2.265867, 3.924596, 9.809308], [2.265867, 7.849192, 7.0], [-0.0, 7.849192, 8.404654], [1.132933, 5.886894, 9.809308], [5.664667, 9.81149, 7.0], [3.3988, 9.81149, 8.404654], [4.531733, 7.849192, 9.809308], [2.265867, 3.924596, 7.0], [-0.0, 3.924596, 8.404654], [1.132933, 1.962298, 9.809308], [5.664667, 5.886894, 7.0], [3.3988, 5.886894, 8.404654], [4.531733, 3.924596, 9.809308], [-4.531734, 7.849192, 7.0], [6.7976, 7.849192, 8.404654], [7.930534, 5.886894, 9.809308], [2.265867, 0.0, 7.0], [0.0, 0.0, 8.404654], [-5.664667, 9.81149, 9.809308], [5.664667, 1.962298, 7.0], [3.3988, 1.962298, 8.404654], [4.531734, 0.0, 9.809308], [9.063467, 3.924596, 7.0], [6.7976, 3.924596, 8.404654], [7.930534, 1.962298, 9.809308], [9.063467, 0.0, 7.0], [6.7976, 0.0, 8.404654], [1.132933, 9.81149, 9.809308], [-1.132933, 1.962298, 7.0], [10.1964, 1.962298, 8.404654], [11.329334, 0.0, 9.809308], [9.722062, 1.377568, 13.301308], [11.290739, 2.887028, 14.688078], [9.19917, 3.490812, 16.307592], [7.1076, 4.094596, 13.301308], [8.676277, 5.604056, 14.688078], [6.584708, 6.20784, 16.307592], [6.061815, 0.471892, 13.301308], [7.630493, 1.981352, 14.688078], [5.538924, 2.585136, 16.307592], [4.493138, 6.811624, 13.301308], [6.061815, 8.321084, 14.688078], [3.970246, 8.924868, 16.307592], [3.447354, 3.18892, 13.301308], [5.016031, 4.69838, 14.688078], [2.924462, 5.302164, 16.307592], [-4.396031, 11.340004, 13.301308], [3.970246, 1.075676, 14.688078], [1.878677, 1.67946, 16.307592], [1.878677, 9.528652, 13.301308], [3.447354, 11.038112, 14.688078], [1.355785, 11.641896, 16.307592], [0.832892, 5.905948, 13.301308], [2.401569, 7.415408, 14.688078], [0.31, 8.019192, 16.307592], [-0.212893, 2.283244, 13.301308], [1.355785, 3.792704, 14.688078], [-0.735785, 4.396488, 16.307592], [5.538923, 10.434328, 13.301308], [0.31, 0.17, 14.688078], [11.813632, 0.773784, 16.307592], [-1.78157, 8.622976, 13.301308], [-0.212893, 10.132436, 14.688078], [-2.304462, 10.73622, 16.307592], [10.767846, 5.000272, 13.301308], [-1.258677, 6.509732, 14.688078], [-3.350246, 7.113516, 16.307592], [8.153385, 7.7173, 13.301308], [-3.873139, 9.22676, 14.688078], [7.630493, 9.830544, 16.307592]]}, "relaxed": {"symbols": ["Te", "Pt", "Te", "Te", "Pt", "Te", "Te", "Pt", "Te", "Te", "Pt", "Te", "Te", "Pt", "Te", "Te", "Pt", "Te", "Te", "Pt", "Te", "Te", "Pt", "Te", "Te", "Pt", "Te", "Te", "Pt", "Te", "Te", "Pt", "Te", "Te", "Pt", "Te", "S", "Zr", "Se", "S", "Zr", "Se", "S", "Zr", "Se", "S", "Zr", "Se", "S", "Zr", "Se", "S", "Zr", "Se", "S", "Zr", "Se", "S", "Zr", "Se", "S", "Zr", "Se", "S", "Zr", "Se", "S", "Zr", "Se", "S", "Zr", "Se", "S", "Zr", "Se"], "cell": [[13.595201, 0.0, 0.0], [-6.797601, 11.773788, 0.0], [0.0, 0.0, 23.316181]], "positions": [[-1.133393, 9.812552, 7.00244], [-3.399741, 9.811492, 8.427658], [-2.270483, 7.842783, 9.846424], [-1.133775, 5.885702, 7.002053], [-3.399578, 5.884975, 8.425696], [-2.264773, 3.918793, 9.850376], [2.265972, 7.849764, 7.002348], [-0.000961, 7.849302, 8.424508], [1.136513, 5.886306, 9.838449], [5.664393, 9.81163, 7.004005], [3.398446, 9.812956, 8.426048], [4.532085, 7.855581, 9.848251], [2.267389, 3.92455, 7.002374], [0.0004, 3.923288, 8.425541], [1.138964, 1.960998, 9.853103], [5.666342, 5.886195, 7.001391], [3.400841, 5.887396, 8.424883], [4.538348, 3.927165, 9.851535], [-4.531881, 7.847693, 7.002996], [6.798206, 7.84952, 8.427568], [7.930502, 5.884089, 9.855432], [2.266459, 0.000401, 7.004222], [0.000114, -0.000164, 8.428758], [-5.666208, 9.8108, 9.857362], [5.665709, 1.963439, 7.000549], [3.399892, 1.962562, 8.427062], [4.530331, -0.000659, 9.854628], [9.062788, 3.923422, 7.0], [6.79824, 3.9246, 8.425922], [7.928632, 1.963624, 9.85599], [9.062069, 0.001439, 7.00116], [6.796433, 0.001535, 8.425733], [1.126769, 9.815475, 9.844426], [-1.134053, 1.961954, 7.002848], [10.195829, 1.961978, 8.426412], [11.327377, 0.003781, 9.85517], [9.725538, 1.377042, 13.329055], [11.29105, 2.885208, 14.712449], [9.198042, 3.490666, 16.313486], [7.105458, 4.093755, 13.32938], [8.677483, 5.604059, 14.711499], [6.585993, 6.207126, 16.314521], [6.063958, 0.471039, 13.329699], [7.6291, 1.98142, 14.709589], [5.538672, 2.584564, 16.313727], [4.491991, 6.805036, 13.337759], [6.063433, 8.322016, 14.710844], [3.972703, 8.924363, 16.31514], [3.440911, 3.184523, 13.333102], [5.01713, 4.69933, 14.712439], [2.924972, 5.300402, 16.315708], [-4.397005, 11.341359, 13.325379], [3.968998, 1.07613, 14.710045], [1.877601, 1.677666, 16.314862], [1.885513, 9.525621, 13.342258], [3.446298, 11.037782, 14.711282], [1.357183, 11.643209, 16.314242], [0.830587, 5.90573, 13.348084], [2.401273, 7.41571, 14.716275], [0.309562, 8.020723, 16.316181], [-0.217351, 2.284525, 13.333004], [1.356954, 3.792615, 14.714752], [-0.73717, 4.395726, 16.315586], [5.542226, 10.430565, 13.328032], [0.310934, 0.170303, 14.710654], [11.813744, 0.773426, 16.314295], [-1.777786, 8.628762, 13.339621], [-0.215717, 10.132792, 14.714451], [-2.30486, 10.738198, 16.315177], [-2.829409, 5.008031, 13.335473], [-1.25854, 6.50799, 14.715856], [-3.351504, 7.115058, 16.315231], [8.153935, 7.720756, 13.327653], [-3.873275, 9.228076, 14.711022], [7.630379, 9.830573, 16.314889]]}}, "notes_on_the_results": {"warnings": ["Whatever its alignment is said to be, the junction has next to no gap, by HSE06's or r²SCAN's edges or at the k-points of the strained stack. Electrons can then cross between the sheets, which the stack's coarse k-mesh counts badly, so the dipole, the barriers and the type of alignment are unreliable."]}, "run_times": ["r²SCAN+rVV10 relaxation of a free sheet in VASP, on 8×8 k-points (3 atoms): 242 s on 16 vCPUs (AMD EPYC).", "r²SCAN and HSE06 bands of a free sheet in VASP, on 12×12 k-points, 2 runs (3 atoms): 125 to 158 s each on 16 vCPUs (Intel Xeon).", "r²SCAN bands of a free sheet with spin–orbit coupling in VASP, on 24×24 k-points, 2 runs (3 atoms): 163 to 272 s each on 16 vCPUs (AMD EPYC, Intel Xeon).", "r²SCAN+rVV10 relaxation of a free sheet in VASP, on 9×9 k-points (3 atoms): 398 s on 16 vCPUs (AMD EPYC).", "r²SCAN+rVV10 search for the stack's spacing in VASP, on 2×2 k-points (75 atoms): 915 s on 60 vCPUs (AMD EPYC).", "r²SCAN+rVV10 relaxation of the stack in VASP, on 2×2 k-points (75 atoms): 1,650 s on 60 vCPUs (AMD EPYC).", "r²SCAN+rVV10 energy and dipole of the stack in VASP, on 2×2 k-points (75 atoms): 818 s on 60 vCPUs (AMD EPYC).", "r²SCAN+rVV10 energy and dipole of the stack's lower sheet in VASP, on 2×2 k-points (36 atoms): 384 s on 60 vCPUs (AMD EPYC).", "r²SCAN+rVV10 energy and dipole of the stack's upper sheet in VASP, on 2×2 k-points (39 atoms): 586 s on 60 vCPUs (Intel Xeon)."]}